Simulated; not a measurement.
{"formula": "C8H20BiCuI5N", "space_group": "P-1", "property": "refractive index and optical absorption", "method": {"name": "r²SCAN with spin–orbit coupling, by independent particles, with the shift that would give HSE06's gap without the coupling, and without excitons, local fields or phonons", "program": "dft", "known_error": "In our tests it missed 15 measured gaps of compounds of Tl, Pb or Bi by 0.4 eV on average, mostly too low, and eight refractive indices were 4% too high."}, "notes": ["Each transition is smeared by 0.1 eV, which limits how well an onset is placed.", "Local fields would lower the index and the absorption most for light polarised perpendicular to its chains.", "The remaining notes are on the crystal's structure and ground state.", "r²SCAN binds monovalent Cu in halides too weakly against divalent Cu and the metal, by 0.3 to 0.5 eV for each Cu atom in our tests against measurement. So it makes the real CuCl, CuBr and CuI unstable, and halides with less Cu too stable.", "r²SCAN+rVV10 puts Cu's and Ag's filled d levels too high, so such a compound's gap is typically 0.6 to 1.1 eV too narrow, and can close.", "With spin–orbit coupling a gap in r²SCAN+rVV10 is usually too narrow, so it needn't be nearer the real one than the gap without."], "caution": "The crystal's structure or ground state is in some doubt; see the notes after the results.", "values": {"refractive_index_at_long_wavelengths": 2.06, "electronic_permittivity": 4.26, "refractive_index_at_589_nm": 2.29, "refractive_index_at_589_nm_by_polarisation": {"nearly perpendicular to the ac plane": 2.16, "at 21° from c": 2.27, "at 11° from a": 2.43}, "birefringence_at_long_wavelengths": 0.095, "birefringence_at_589_nm": 0.265, "abbe_number": null, "onset_of_direct_absorption_at_1_per_μm_eV": 2.26, "onset_above_band_gap_eV": 0.05, "onset_of_direct_absorption_at_10_per_μm_eV": 2.94, "direct_absorption_at_589_nm_per_μm": 0, "efficiency_of_an_ideal_solar_cell_0.5_μm_thick_by_direct_absorption_percent": 16.6}, "structure": {"cell": {"a": 8.469, "b": 10.606, "c": 11.22, "alpha": 91.68, "beta": 100.03, "gamma": 98.59}, "sites": [["N", "2i", 0.2215, 0.0778, 0.31], ["H", "2i", 0.0066, 0.0477, 0.3801], ["H", "2i", 0.0636, 0.8026, 0.7766], ["H", "2i", 0.0334, 0.9614, 0.1913], ["H", "2i", 0.0592, 0.7324, 0.6322], ["H", "2i", 0.0534, 0.8729, 0.421], ["H", "2i", 0.102, 0.315, 0.292], ["H", "2i", 0.1016, 0.1112, 0.138], ["H", "2i", 0.1189, 0.8038, 0.2968], ["H", "2i", 0.1617, 0.1638, 0.4633], ["H", "2i", 0.1759, 0.9398, 0.02], ["H", "2i", 0.2177, 0.7876, 0.4446], ["H", "2i", 0.2884, 0.8833, 0.1483], ["H", "2i", 0.3179, 0.246, 0.2357], ["H", "2i", 0.328, 0.0148, 0.4754], ["H", "2i", 0.3538, 0.0352, 0.0957], ["H", "2i", 0.3671, 0.3125, 0.4561], ["H", "2i", 0.3869, 0.9486, 0.3462], ["H", "2i", 0.45, 0.1324, 0.2642], ["H", "2i", 0.4496, 0.6824, 0.5975], ["H", "2i", 0.4878, 0.1912, 0.4907], ["Bi", "2i", 0.3702, 0.3759, 0.8223], ["Cu", "2i", 0.1525, 0.55, 0.048], ["C", "2i", 0.0163, 0.2328, 0.3085], ["C", "2i", 0.0976, 0.1298, 0.3725], ["C", "2i", 0.1412, 0.0285, 0.1824], ["C", "2i", 0.1598, 0.8539, 0.3856], ["C", "2i", 0.2481, 0.9688, 0.1097], ["C", "2i", 0.2837, 0.972, 0.3838], ["C", "2i", 0.3639, 0.1811, 0.3021], ["C", "2i", 0.4448, 0.2532, 0.4204], ["I", "2i", 0.079, 0.3116, 0.9677], ["I", "2i", 0.1627, 0.4426, 0.6075], ["I", "2i", 0.3176, 0.0962, 0.7496], ["I", "2i", 0.3164, 0.5622, 0.2717], ["I", "2i", 0.3734, 0.6652, 0.9249]], "relaxed_in": "r²SCAN+rVV10", "starting_structure": "a measured one from the Crystallography Open Database"}, "ground_state": {"method": "r²SCAN+rVV10", "program": "dft", "energy_above_hull_meV_per_atom": 55, "magnetic_order": "none"}, "notes_on_the_results": {"notes": ["Every transition is moved up by 0.90 eV, which without the coupling would make the least direct gap 3.07 eV, as in HSE06. The coupling narrows r²SCAN's least direct gap by 0.82 eV, to 1.36 eV, which the shift makes 2.26 eV. It narrows r²SCAN's band gap by 0.81 eV, and the same change turns the 3.02 eV in HSE06 into 2.20 eV.", "Some polarisation reaches 1 per μm at 2.26 eV, and at 2.44 eV all of them do, a spread of 0.18 eV. The first polarisation lies at 37° from a and the last at 4° from b, 87° apart.", "Up to 9 eV, the mean ε₂, smoothed by 0.1 eV, has peaks of 3.2 at 4.1 eV, 3.0 at 5.7 eV and 3.8 at 8.6 eV.", "The mean index rises by 0.1418 from 656 to 486 nm, for an Abbe number of 9.1, which doesn't count, since the crystal absorbs at or near those wavelengths.", "Sunlight (AM1.5G) offers 10.5 mA/cm² above the band gap of 2.20 eV, of which a film 500 nm thick on a mirror, with no reflection at its front, absorbs 9.5 by direct transitions. With only the radiative loss of a perfect absorber with that gap, a film's efficiency would be 16.6%.", "Without the coupling, by the same functional and shift, absorption would reach 1 per μm at 3.07 eV, which is 0.05 eV above its band gap of 3.02 eV; the spread between polarisations would be 0.25 eV; the index at 589 nm would be 2.12; the Abbe number would be 11.9; a film's efficiency would be 3.5%.", "HSE06's own gap with the coupling is 2.09 eV, where this spectrum takes 2.20.", "The remaining notes are on the crystal's structure and ground state.", "The ground state's band edges weren't searched for again with spin–orbit coupling, so its gap with that may be too wide."]}, "run_times": {"this_property": ["r²SCAN single point, 2 runs (72 atoms): 22 s (12 k-points) and 33 s (45 k-points) on 16 vCPUs (Intel Xeon).", "r²SCAN single point with band energies, 3 runs (72 atoms, 12 k-points): from 26 s (bands at 30 k-points) to 60 s (bands at 78 k-points) on 16 vCPUs (Intel Xeon), summing to 2.1 min.", "HSE06 single point with band energies (72 atoms, 6 k-points, bands at 7 k-points): 1.9 min on 32 vCPUs (Intel Xeon).", "r²SCAN+SOC single point with band energies (72 atoms, 12 k-points, with a search for the band edges over many further k-points): 92 s on 16 vCPUs (Intel Xeon).", "r²SCAN+SOC single point with independent-particle optics (72 atoms, 8 k-points, 64-point k-mesh for the optics, 772 bands): 17 min on 16 vCPUs (Intel Xeon).", "r²SCAN single point with independent-particle optics, 2 runs (72 atoms, 386 bands): 2.1 min (24 k-points, 12-point k-mesh for the optics, k·p interpolation between the k-points) and 2.9 min (8 k-points, 64-point k-mesh for the optics) on 16 vCPUs (Intel Xeon).", "Together these used 8.0 vCPU-hours."]}}